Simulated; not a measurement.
{"formula": "MoZn5", "space_group": "Cmmm", "property": "relaxed structure and formation energy", "method": {"name": "r²SCAN", "program": "dft", "known_error": "On alloys and other crystals with few anions or none in our tests, it missed measured formation enthalpies by 0.05 eV per atom and volumes by 1.5% on average. Its competing phases and elements may have used any of our builds. Put on one zero, their energies agreed within 0.13 meV per atom in nine of ten, but about one magnetic run in fifty ended in another state."}, "notes": ["A learned potential took the relaxation's first steps, and DFT finished it. No distortion of lower symmetry was looked for, except any that an order of spins or orbitals brings, so the crystal may be unstable against one.", "The hull is built from a list of measured and predicted phases of these elements, in the same method. Most of those were relaxed by a learned potential and then loosely by DFT, which in a few left the potential's cell as it was.", "In our tests the cohesive energies of 22 transition metals missed by 0.4 eV per atom on average, and a compound carries its elements' errors in proportion.", "The states at the Fermi level are averaged over about 0.1 eV.", "A label such as Zn1 counts that element's sites, in the structure's order.", "The formation energy is relative to bcc Mo and hcp Zn.", "Our list of phases has no other structure of this formula, so none was compared."], "structure": {"cell": {"a": 3.791, "b": 11.47, "c": 3.876}, "sites": [["Mo", "2a", 0, 0, 0], ["Zn", "2c", 0.5, 0, 0.5], ["Zn", "4i", 0, 0.3279, 0], ["Zn", "4j", 0, 0.1649, 0.5]], "relaxed_in": "r²SCAN", "before_relaxation": {"source": "a calculated one from the Alexandria database", "space_group": "Cmmm", "cell": {"a": 3.825, "b": 11.701, "c": 3.917}, "sites": [["Mo", "2a", 0, 0, 0], ["Zn", "2c", 0.5, 0, 0.5], ["Zn", "4i", 0, 0.3299, 0], ["Zn", "4j", 0, 0.1645, 0.5]]}}, "values": {"formation_energy_eV_per_atom": 0.002, "energy_above_hull_meV_per_atom": 54, "cohesive_energy_eV_per_atom": 2.16, "band_gap_eV": 0.0, "states_at_fermi_level_per_eV_per_atom": 0.36, "unenhanced_sommerfeld_coefficient_mJ_per_K2_per_mol_of_atoms": 0.84, "density_g_per_cm3": 8.33, "volume_Å3_per_atom": 14.04, "magnetic_order": "none", "dimensions_of_bonding": 3, "is_polar": false, "nearest_neighbours_Å": {"Zn–Zn": 2.6, "Mo–Zn": 2.71}, "neighbours": {"Mo": "12 Zn (8 at 2.71 and 4 at 2.74 Å) [cuboctahedron]", "Zn1": "8 Zn (4 at 2.68 and 4 at 2.77 Å) and 4 Mo at 2.71 Å [cuboctahedron]", "Zn2": "10 Zn at 2.60 to 2.77 Å and 2 Mo at 2.74 Å [cuboctahedron]", "Zn3": "10 Zn at 2.68 to 2.72 Å and 2 Mo at 2.71 Å [cuboctahedron]"}, "shortest_distances_of_other_pairs_Å": {"Mo–Mo": 3.79}, "lowest_mixture_of_other_formulas": [{"formula": "MoZn3", "space_group": "Pm-3m", "share_of_atoms": 0.667, "formation_energy_eV_per_atom": -0.078, "structure_is_from": "OQMD"}, {"formula": "Zn", "share_of_atoms": 0.333}], "energy_above_that_mixture_meV_per_atom": 54}, "notes_on_the_results": {"notes": ["The relaxed crystal is itself among the listed phases, one from Alexandria.", "No lower state came from starting with parallel or opposed spins."]}, "run_times": {"relaxation_and_ground_state": ["The learned potential PET-MAD, first guess at the structure, which DFT may not use (6 atoms): 12 s on 4 vCPUs (AMD EPYC).", "r²SCAN single point, 12 runs: from 4 s (6 atoms, 378 k-points, light settings) to 30 s (12 atoms, 270 k-points, spin-polarised, light settings) on 4 vCPUs, summing to 2.5 min.", "r²SCAN relaxation, 2 runs (6 atoms): 9 s (480 k-points, 6 steps) and 18 s (972 k-points, 4 steps) on 4 vCPUs (Intel Xeon 6975P-C).", "r²SCAN single point with band energies (6 atoms, 540 k-points, bands at 375 k-points): 10 s on 4 vCPUs (AMD EPYC).", "Together these used 13 vCPU-minutes."]}}